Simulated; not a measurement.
{"material": "amorphous B₆₃H₃₀N₇ at 1.746 g/cm³", "nominal_atomic_percent": {"B": 63.0, "H": 30.0, "N": 7.0}, "how_its_cells_were_made": "Learned potentials (NEPs) cooled 6 melts of about 127 atoms (starting temperature 2100 to 2500 K) at 4.9 to 22 K/ps, at the stated density. Of several coolings of each, the amorphous one of lowest energy was annealed by the learned potential PET-MAD. The amorphous ones were 6 from NEP89. VASP, in r²SCAN+rVV10 without spin, then relaxed each glass's atoms at 0 K. Springs hindered gas molecules from forming while it was hot. The density is an input. So fast a quench leaves far more dangling bonds than a real film has, and the composition may really crystallise or unmix.", "cell": "Number 4 of 6. One cell's values scatter about the glass's.", "atoms_in_the_cell": {"B": 79, "H": 38, "N": 9}, "structure": {"method": "A learned potential's quench, last relaxed in r²SCAN+rVV10 by our DFT code.", "cubic_cell_side_angstrom": 9.894, "positions_angstrom": {"B": [[3.15, 3.84, 6.05], [4.54, 9.78, 6.17], [8.93, 9.21, 4.37], [5.42, 3.61, 6.44], [6.84, 0.17, 0.13], [1.61, 4.46, 2.83], [4.91, 2.22, 0.0], [0.14, 6.45, 3.82], [5.01, 4.9, 3.88], [0.54, 7.63, 1.88], [5.14, 8.13, 4.22], [2.79, 5.76, 2.82], [0.89, 1.55, 3.38], [2.38, 4.26, 8.64], [1.04, 8.34, 6.32], [4.36, 0.85, 8.83], [2.2, 2.68, 2.69], [9.71, 1.1, 6.56], [0.65, 3.94, 8.2], [8.81, 5.34, 3.16], [2.34, 2.88, 0.88], [2.46, 2.28, 6.67], [0.0, 0.74, 4.79], [1.95, 5.09, 5.87], [3.61, 0.02, 2.62], [6.71, 1.95, 7.76], [6.36, 2.91, 9.21], [6.68, 4.89, 4.32], [1.72, 5.24, 1.16], [7.19, 0.21, 8.25], [9.85, 4.37, 1.99], [9.34, 8.09, 7.03], [6.25, 0.7, 4.53], [1.45, 5.36, 7.53], [2.18, 6.93, 1.64], [3.76, 9.89, 4.38], [3.12, 5.09, 7.31], [2.87, 0.97, 5.55], [6.95, 4.56, 6.09], [8.53, 5.46, 1.49], [1.86, 2.62, 8.37], [7.63, 1.59, 9.24], [1.52, 3.36, 5.64], [8.5, 9.67, 7.21], [2.92, 1.42, 3.67], [3.54, 3.32, 7.62], [5.02, 2.38, 8.16], [8.12, 8.59, 5.83], [1.7, 5.74, 4.24], [9.85, 5.24, 0.39], [2.88, 2.83, 4.65], [9.57, 7.82, 5.31], [1.0, 6.68, 0.42], [8.86, 6.88, 2.48], [2.4, 8.81, 3.64], [6.71, 1.29, 6.09], [5.16, 0.59, 0.45], [1.69, 0.38, 4.4], [1.2, 0.18, 6.01], [0.66, 2.58, 7.0], [8.24, 0.42, 5.59], [5.07, 6.64, 2.22], [5.48, 0.71, 7.45], [1.1, 3.17, 3.98], [0.78, 8.92, 4.67], [5.89, 3.4, 3.7], [7.36, 3.35, 4.75], [5.39, 5.15, 5.56], [0.45, 4.36, 6.53], [6.96, 2.92, 6.33], [4.52, 3.66, 4.92], [0.27, 4.63, 3.74], [9.23, 6.88, 0.78], [6.49, 1.8, 0.63], [5.63, 9.45, 8.83], [1.81, 7.21, 3.32], [5.88, 2.42, 5.1], [5.86, 8.89, 1.97], [0.38, 9.54, 7.48]], "H": [[7.81, 8.5, 1.31], [6.81, 0.79, 3.49], [2.41, 9.37, 2.38], [9.45, 6.6, 5.04], [1.02, 6.38, 7.87], [3.06, 7.6, 1.19], [5.77, 2.96, 2.62], [5.02, 6.13, 6.06], [4.52, 7.39, 4.89], [8.79, 1.84, 9.35], [7.5, 5.67, 3.77], [9.33, 4.72, 6.08], [7.54, 5.32, 6.79], [2.02, 7.71, 6.5], [4.22, 2.83, 0.76], [0.46, 8.82, 1.84], [9.08, 7.2, 7.77], [7.47, 5.04, 1.17], [3.92, 5.92, 7.51], [8.31, 2.89, 4.22], [3.26, 0.47, 8.64], [8.61, 7.57, 0.04], [8.5, 9.21, 3.29], [7.07, 8.03, 5.78], [7.98, 7.54, 2.87], [4.0, 8.8, 6.61], [6.63, 4.07, 9.22], [0.91, 9.64, 8.53], [0.48, 1.1, 2.36], [5.8, 7.41, 8.3], [5.32, 6.54, 1.06], [6.93, 2.09, 1.69], [3.57, 4.59, 0.5], [4.26, 7.84, 8.7], [1.51, 1.11, 0.04], [1.43, 7.2, 9.35], [8.8, 3.7, 9.37], [9.64, 3.22, 1.79]], "N": [[9.59, 4.31, 9.22], [2.61, 4.33, 0.3], [4.25, 5.65, 2.91], [4.7, 9.77, 1.71], [7.04, 9.13, 1.25], [5.59, 7.8, 2.92], [1.85, 2.04, 9.76], [5.24, 8.05, 8.84], [5.21, 9.53, 4.77]]}}, "density": {"method": "It's an input.", "g_per_cm3": 1.75}, "pressure": {"method": "The static pressure at that density, in r²SCAN+rVV10 by our DFT code.", "known_error": "It was within 1.5 GPa of VASP's in 19 films. It depends on the quench, and isn't a prediction of a deposited film's stress.", "gpa": 1.7}, "thermal_conductivity": {"method": "Calculated by the harmonic theory of Allen and Feldman, in r²SCAN+rVV10 without spin, by our plane-wave PAW DFT code. That relaxed the cell's atoms again at its volume, to 0.003 eV/Å, and found its force constants by perturbation theory, at 500 eV and the k-point (¼, ¼, ¼). They were interpolated to 4×4×4 wavevectors, with the long-ranged forces of the Born charges. A mode's diffusivity sums its couplings to the others by the heat flux, and we gave that sum's delta function a Gaussian's standard deviation of 2.1 meV, which is four spacings of the lower half of the modes. The modes have Bose–Einstein statistics, and the structure is frozen at every temperature. Anharmonicity, the long free paths of sound waves, any electrons' heat and a film's interfaces are left out.", "known_error": "It failed its check, and can read far too low. For 17 films of silicon nitride, silicon and carbon at room temperature, it gave a median 0.7 of the measured value, and 0.4 to 1.0 for eight in ten. It told them apart no better than one constant does. Hydrogenated silicon came out at a third of the measured value, and a bulk diamond-like carbon at under a tenth. Three carbon films read 0.8 to 1.5 at room temperature, and 0.4 to 0.9 at 100 K.", "cautions": ["Some of these results are doubtful; see the notes after them."], "at_300_k_w_per_m_k": 0.719, "along_x_y_and_z_at_300_k_w_per_m_k": [0.551, 0.667, 0.938], "by_temperature_w_per_m_k": {"100 K": 0.281, "150 K": 0.418, "200 K": 0.537, "250 K": 0.637, "300 K": 0.719, "400 K": 0.835, "500 K": 0.909, "600 K": 0.957}, "notes_on_the_results": {"cautions": ["In this cell, halving or doubling the Gaussian changes the value at 100 K by 21%."]}}, "dielectric_response": {"method": "Perturbation theory in r²SCAN+rVV10 by our DFT code, on a shifted 2×2×2 mesh, with the ions' part from the harmonic modes at Γ. One soft mode can dominate that part in a cell.", "known_error": "These weren't checked against measurements, and defect levels in a quenched cell's gap can inflate them. In 16 cells the electronic constant was a median 7% above that of a method in VASP, and the static one 11%.", "electronic_dielectric_constant": 5.73, "static_dielectric_constant": 7.14, "mean_born_charges_e": {"B": 0.29, "H": -0.13, "N": -1.98}}, "run_times": ["r²SCAN+rVV10 relaxation, perturbation theory with a field and Allen–Feldman sums in our DFT code (126 atoms): 535 s on 16 vCPUs (AMD EPYC)."]}